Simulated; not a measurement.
{"material": "amorphous ZrO₂", "defect": "Ti in place of Zr", "method": "These results are calculated by density functional theory, in the hybrid HSE06 unless a key names another functional. The film is modelled by 6 periodic cells, with no surface, which were chosen from 12 for a low energy and a wide gap. First the learned potential PET-MAD-S 1.6 quenched them from the melt at about 70 K/ps, with springs to keep hot anions from pairing. r²SCAN then aged each by keeping whichever of over 100 local disturbances lowered it, and r²SCAN+rVV10 relaxed it to zero stress. Plain r²SCAN then relaxed its atoms once more. Each site is a random Zr atom of a cell. The film only relaxes about the defect, and isn't melted or annealed with it, so an impurity that was there during growth may be bonded otherwise. Our plane-wave PAW DFT code relaxed each charge at fixed volume and spin, first in r²SCAN (500 eV) from distorted starts and from the neighbouring charges' structures, and then in HSE06 (450 eV) from the best of those, at Γ. Spin–orbit coupling and zero-point motion are left out. Charged cells have Kumagai and Oba's correction, and vertical levels that of Gake et al., both in our own code, with the film's dielectric constants from perturbation theory in r²SCAN, at Γ in one to three of its cells.", "known_error": "In our tests, mostly on vacancies, H and main-group guests in oxides and nitrides, a site's thermodynamic level in HSE06 moved by 0.05 eV in VASP at the same structures (root mean square), by 0.2 in a cell four times as large, and by 0.2 with 60% more starts, which moved a mean of six sites by 0.1. Most hardly moved, and a few by 1 eV or more. Those starts moved HSE06's vertical levels by 0.4 eV, and formation energies in both HSE06 and r²SCAN by 0.2, apart from two sites in Si₃N₄. Where we compared them, HSE06's gaps of such cells lay from about 1.5 eV under measured ones (SiO₂ and AlN) to about 1 over (Nb₂O₅), so whether a level near an edge is in a real film's gap isn't settled.", "check_against_measurements": "In HSE06, eleven vertical levels in amorphous oxides were 0.9 eV from measured absorption, photoemission and detrapping energies (root mean square), which misses our bar of 0.6, though an absorption also has the attraction that these leave out. The error in a change was 1.2 eV, against 2.1 for predicting none. HSE06's thermodynamic levels in two silicate glasses failed against redox potentials in melts: under 80% of pairs were in order, and changes were worse than predicting none. A melt compensates each charge and these cells don't, and the errors follow the defect's charge, by about 1 eV for each unit.", "definitions": "A level is the Fermi level at which two relaxed charges are equal in energy, whatever barrier lies between them. A vertical level keeps the atoms of its first charge, and has no attraction between electron and hole. Each method's edges are its own highest filled and lowest empty levels of the same cell with nothing added. They can be tail states, and they and the film's own traps can lie on the miscoordinated atoms that a fast quench leaves. U is the level at which a charge gains an electron less that at which it loses one. It is given only at sites where every carrier is on or beside the defect, and the spin on the Ti changes in both steps with no bond between anions made or broken, so its mean needn't be the difference of the mean levels. A carrier counts as spread if under about half of it lies in a sphere of 15 atoms' volume. So small a cell can't hold a shallow, hydrogen-like state. A state with no unpaired electron is spin-restricted. Each method has its own state of each charge, which is the lowest that it found, except that one with a spread carrier has to be 0.7 eV lower to count, and one with a carrier trapped elsewhere 0.5 eV. Charges that weren't tried can be lower, as the film itself can trap further carriers. A bond is any contact within 0.45 Å of the covalent radii's sum that no third atom bridges at over 80°. Formation energies have the Fermi level at the method's own valence edge, and exchange atoms with ω-Ti and ω-Zr. They leave out what the glass itself gained, where undoing the defect shows a gain. If the Ti held all the change, its formal valence would be the charge plus 4. An atom's spin or share is that in its Voronoi cell.", "charges_tried": ["+1", "0", "−1", "−2"], "site": "2 of 6", "place_angstrom": [8.24, 5.58, 8.99], "bonds_of_the_Zr_that_was_there_in_r2scan": "O at 2.00, O at 2.05, O at 2.18, O at 2.26, O at 2.27, O at 2.31, O at 2.34, O at 2.45 Å", "the_host_cells_atoms_by_number_of_bonds_in_r2scan": {"O": {"2": 3, "3": 43, "4": 26}, "Zr": {"5": 1, "6": 15, "7": 16, "8": 4}}, "structure_before_relaxing_made_from_the_r2scan_host": {"lattice_angstrom": [[10.861, 0.151, -0.11], [0.15, 10.76, 0.045], [-0.113, 0.045, 11.464]], "positions_angstrom": {"O1": [0.73, 4.31, 7.29], "O2": [6.19, 6.11, 2.67], "O3": [8.78, 1.59, 7.95], "O4": [4.35, 8.71, 2.46], "O5": [4.2, 3.57, 3.59], "O6": [9.13, 3.8, 9.23], "O7": [7.6, 9.47, 9.8], "O8": [1.07, 7.69, 3.89], "O9": [5.86, 8.81, 6.15], "O10": [7.68, 1.45, 10.52], "O11": [7.83, 4.8, 4.19], "O12": [6.76, 4.52, 10.33], "O13": [4.13, 9.44, 11.27], "O14": [4.54, 1.29, 11.32], "O15": [1.92, 7.58, 10.97], "O16": [0.41, 2.26, 9.18], "O17": [2.06, 2.89, 0.31], "O18": [6.11, 3.83, 1.19], "O19": [1.89, 5.22, 5.14], "O20": [6.24, 3.5, 5.52], "O21": [0.19, 0.56, 0.43], "O22": [4.6, 7.07, 7.99], "O23": [7.41, 7.14, 4.8], "O24": [0.77, 10.2, 3.79], "O25": [3.66, 10.44, 4.67], "O26": [0.07, 10.2, 6.84], "O27": [3.08, 10.4, 7.68], "O28": [3.69, 4.33, 6.91], "O29": [3.76, 1.9, 5.94], "O30": [10.2, -0.07, 9.42], "O31": [2.92, 2.02, 8.66], "O32": [1.68, 2.32, 4.25], "O33": [6.6, 6.89, 9.81], "O34": [0.8, 1.76, 6.66], "O35": [5.22, 6.02, 5.3], "O36": [10.17, 5.62, 4.28], "O37": [10.24, 1.79, 2.98], "O38": [8.07, 9.63, 7.39], "O39": [2.84, 6.3, 2.16], "O40": [9.06, 10.29, 1.9], "O41": [8.75, 6.04, 10.92], "O42": [6.71, 9.46, 3.83], "O43": [2.85, 5.44, 9.22], "O44": [2.15, 10.86, 10.16], "O45": [7.63, 2.49, 3.04], "O46": [9.8, 7.99, 6.16], "O47": [0.65, 5.04, 10.47], "O48": [8.58, 4.92, 1.79], "O49": [0.96, 8.74, 9.03], "O50": [7.55, 6.92, 7.42], "O51": [1.6, 6.89, 7.17], "O52": [6.26, 4.65, 7.89], "O53": [5.37, 1.07, 2.92], "O54": [9.03, 4.99, 6.86], "O55": [10.57, 6.73, 1.85], "O56": [10.1, 6.87, 8.51], "O57": [10.09, 3.06, 0.39], "O58": [6.09, 0.96, 6.67], "O59": [9.24, 8.35, 3.64], "O60": [0.41, 4.04, 2.4], "O61": [6.71, 10.44, 1.16], "O62": [7.72, 7.58, 1.28], "O63": [10.16, 8.82, 0.2], "O64": [8.83, 10.87, 4.72], "O65": [4.8, 6.33, 11.43], "O66": [9.67, 2.81, 5.3], "O67": [4.3, 3.73, 10.22], "O68": [3.55, 7.81, 4.91], "O69": [1.77, 8.99, 1.58], "O70": [2.76, 0.76, 2.15], "O71": [5.67, 1.89, 8.96], "O72": [5.43, 10.08, 8.53], "Zr73": [6.92, 5.76, 0.53], "Zr74": [5.48, 7.71, 4.08], "Zr75": [2.1, 3.29, 6.04], "Zr76": [3.45, 6.35, 6.39], "Zr77": [9.7, 1.86, 10.3], "Zr78": [2.2, 3.52, 9.95], "Zr79": [5.98, 2.73, 10.94], "Zr80": [10.01, 8.99, 7.95], "Zr81": [4.66, 10.47, 6.44], "Zr82": [8.51, 6.56, 3.11], "Zr83": [-0.11, 6.03, 6.3], "Zr84": [7.44, 0.43, 2.96], "Zr85": [0.94, 1.93, 1.68], "Zr86": [4.92, 5.52, 9.45], "Zr87": [8.14, 9.26, 0.3], "Zr88": [8.09, 9.03, 5.37], "Zr89": [9.41, 3.56, 3.41], "Zr90": [4.7, 10.61, 1.38], "Zr91": [6.38, 8.25, 8.31], "Zr92": [7.22, 0.53, 8.55], "Zr93": [1.25, 6.65, 9.27], "Zr94": [5.25, 2.88, 7.09], "Zr95": [7.05, 5.39, 6.02], "Zr96": [2.51, 9.1, 3.61], "Zr97": [10.63, 8.91, 2.32], "Zr98": [10.33, 5.08, 0.46], "Zr99": [10.6, 0.93, 4.9], "Zr100": [3.9, 0.38, 9.58], "Zr101": [9.94, 3.18, 7.4], "Zr102": [0.9, 9.53, 11.03], "Zr103": [3.56, 7.54, 0.77], "Zr104": [1.12, 0.43, 8.23], "Zr105": [6.09, 3.96, 3.24], "Zr106": [1.28, 5.77, 3.23], "Zr107": [3.61, 1.68, 3.81], "Ti108": [8.24, 5.58, 8.99]}}, "gap_in_hse06_ev": 5.35, "gap_in_r2scan_ev": 4.2, "levels": [{"charges": "+1/0", "above_valence_edge_in_hse06_ev": 0.68, "below_conduction_edge_in_hse06_ev": 4.67, "above_valence_edge_in_r2scan_ev": 0.0, "notes_on_hse06": ["Here the spin changes on the atoms beside the Ti, and hardly on the Ti itself."]}, {"charges": "0/−1", "above_valence_edge_in_hse06_ev": 3.91, "below_conduction_edge_in_hse06_ev": 1.44, "above_valence_edge_in_r2scan_ev": 3.42}, {"charges": "−1/−2", "above_valence_edge_in_hse06_ev": 4.7, "below_conduction_edge_in_hse06_ev": 0.65, "above_valence_edge_in_r2scan_ev": 3.89, "notes_on_hse06": ["Here a carrier lies mainly on the film's atoms beyond the defect's first neighbours at charge −2, in a trap that the film has anyway or that the defect made."]}], "vertical_levels": [{"from_charge": "+1", "to_charge": "0", "above_valence_edge_in_hse06_ev": 2.29, "below_conduction_edge_in_hse06_ev": 3.06}, {"from_charge": "0", "to_charge": "−1", "above_valence_edge_in_hse06_ev": 5.12, "below_conduction_edge_in_hse06_ev": 0.23}, {"from_charge": "−1", "to_charge": "0", "above_valence_edge_in_hse06_ev": 2.76, "below_conduction_edge_in_hse06_ev": 2.58}], "states_in_hse06": [{"charge": "+1", "unpaired_electrons": 1, "carriers": "on or beside the defect", "lowest_of_the_charges_tried_at_fermi_levels": "below 0.68 eV", "formation_energy_in_r2scan_ev": 1.7, "correction_included_in_hse06_ev": -0.01, "bonds_of_the_added_Ti": "O at 1.85, O at 1.96, O at 2.00, O at 2.02, O at 2.04, O at 2.12, O at 2.64 Å", "atoms_with_most_spin": [{"atom": "O6", "spin": 0.68, "from_the_added_atom_angstrom": 2.0, "bonds": "Ti at 2.04, Zr at 2.21, Zr at 2.37 Å"}, {"atom": "O3", "spin": 0.28, "from_the_added_atom_angstrom": 3.9, "bonds": "Zr at 2.06, Zr at 2.08, Zr at 2.42 Å"}], "other_minima": [{"uncorrected_energy_over_this_in_hse06_ev": 0.09, "unpaired_electrons": 1}], "unpaired_electrons_tried_in_either_method": [1], "starts": {"HSE06": 3, "r²SCAN": 9}, "largest_force_ev_per_angstrom": 0.029, "relaxed_positions_of_atoms_that_moved_over_0.15_angstrom": {"O3": [8.67, 1.82, 8.09], "O6": [8.92, 3.78, 9.18], "O41": [8.71, 5.87, 10.68], "O50": [7.61, 6.8, 7.61], "O56": [10.27, 6.94, 8.32], "Ti108": [7.87, 5.52, 9.07]}}, {"charge": "0", "unpaired_electrons": 0, "lowest_of_the_charges_tried_at_fermi_levels": "above 0.68 eV and below 3.91 eV", "formation_energy_in_r2scan_ev": 1.7, "bonds_of_the_added_Ti": "O at 1.77, O at 1.85, O at 1.95, O at 2.00, O at 2.28, O at 2.52, O at 2.70 Å", "unpaired_electrons_tried_in_either_method": [0], "starts": {"HSE06": 2, "r²SCAN": 9}, "largest_force_ev_per_angstrom": 0.021, "relaxed_positions_of_atoms_that_moved_over_0.15_angstrom": {"O3": [8.74, 1.72, 8.05], "O6": [9.07, 4.2, 9.04], "O50": [7.58, 6.8, 7.57], "O52": [6.04, 4.61, 7.83], "O54": [9.11, 5.05, 6.6], "Ti108": [8.48, 5.86, 9.09]}}, {"charge": "−1", "unpaired_electrons": 1, "carriers": "on or beside the defect", "lowest_of_the_charges_tried_at_fermi_levels": "above 3.91 eV and below 4.70 eV", "formation_energy_in_r2scan_ev": 5.12, "correction_included_in_hse06_ev": 0.16, "bonds_of_the_added_Ti": "O at 1.87, O at 1.98, O at 2.09, O at 2.15, O at 2.37, O at 2.43, O at 2.62 Å", "atoms_with_most_spin": [{"atom": "Ti108", "spin": 0.9}], "unpaired_electrons_tried_in_either_method": [1], "starts": {"HSE06": 3, "r²SCAN": 9}, "largest_force_ev_per_angstrom": 0.026, "relaxed_positions_of_atoms_that_moved_over_0.15_angstrom": {"O28": [3.58, 4.3, 6.78], "O33": [6.48, 7.02, 9.95], "O50": [7.54, 6.82, 7.57], "O52": [5.97, 4.62, 7.82], "Ti108": [8.5, 5.63, 9.0]}}, {"charge": "−2", "unpaired_electrons": 2, "carriers": "some trapped elsewhere in the film", "lowest_of_the_charges_tried_at_fermi_levels": "above 4.70 eV", "formation_energy_in_r2scan_ev": 9.01, "correction_included_in_hse06_ev": 0.37, "bonds_of_the_added_Ti": "O at 1.98, O at 2.04, O at 2.08, O at 2.13, O at 2.27, O at 2.40, O at 2.41, O at 2.59 Å", "atoms_with_most_spin": [{"atom": "Ti108", "spin": 0.9}, {"atom": "Zr100", "spin": 0.3, "from_the_added_atom_angstrom": 6.4, "bonds": "O at 2.05, O at 2.06, O at 2.07, O at 2.14, O at 2.21, O at 2.28 Å"}, {"atom": "Zr81", "spin": 0.28, "from_the_added_atom_angstrom": 6.6, "bonds": "O at 2.03, O at 2.06, O at 2.09, O at 2.15, O at 2.25, O at 2.29 Å"}], "other_minima": [{"uncorrected_energy_over_this_in_hse06_ev": 0.38, "unpaired_electrons": 2}], "unpaired_electrons_tried_in_either_method": [0, 2], "starts": {"HSE06": 3, "r²SCAN": 12}, "largest_force_ev_per_angstrom": 0.034, "relaxed_positions_of_atoms_that_moved_over_0.15_angstrom": {"O5": [4.32, 3.52, 3.51], "O13": [4.13, 9.27, 11.42], "O31": [2.86, 2.21, 8.47], "O32": [1.78, 2.44, 4.26], "Zr100": [3.91, 0.62, 9.28], "Ti108": [8.09, 5.52, 9.02]}}]}